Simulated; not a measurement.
{"material": "amorphous La₀.₈Hf₀.₂O₁.₃₇N₀.₁₅ on Si", "family": "amorphous insulators on silicon, germanium and other cubic channels", "design": {"channel": "Si", "host": "La", "guest": "Hf", "share": 0.2, "nitrogen": 0.1}, "what": "one periodic stack of amorphous La₀.₈Hf₀.₂O₁.₃₇N₀.₁₅ and Si(001), with two interfaces", "formula": "Hf8La32N8O68Si88", "method": "A stack is periodic, with two abrupt interfaces on Si(001), and has no native oxide, interlayer, hydrogen or fixed charge. The insulator has just enough extra anions to take the electrons of the faces' cut bonds. The insulator was melted and quenched between the faces by the learned potential PET-MAD, with every mass set to 25 u, under restraints that keep the channel whole, its back bonds free of anions, the anions apart and the film unpolarised. Then r²SCAN relaxed it for up to about eight steps at one k-point, with the channel's inner planes held, and lined up the two sides by the potentials at their atoms. The insulator's edges are medians over 6 cells of the glass alone, which PET-MAD quenched and r²SCAN relaxed. They are from PBE0 with 1/ε∞ of exact exchange, in one snapshot of PET-MAD's zero-point and 300 K vibrations. The channel's edges are HSE06's at r²SCAN's lattice, with the valence edge raised as spin–orbit coupling raises r²SCAN's. The code is our DFT code, but for the channel's lattice and spin–orbit shift and the glass's ε∞, which are VASP's.", "check_against_measurements": {"summary": "This method failed its check, against internal photoemission from one group on 12 channels and photoemission from seven groups on silicon. Between channels, a change in the insulator's conduction edge over the channel's valence edge was 0.68 eV off (root mean square), where 0.5 was allowed and predicting no change gives 0.70. A change of insulator was 0.69 eV off for electrons, against 0.64, and 0.87 for holes, against 0.92. Without silica, both were about twice as far off as predicting no change. Against internal photoemission, the conduction edges of insulators other than silica lay 0.5 eV too low on silicon, on average, and 0.5 eV too high on germanium. Barriers for holes were 0.7 eV too high on average, and Al₂O₃'s and HfO₂'s on silicon 0.9 to 2.3 eV too high. Nine of the alloy channels weren't compared, SiGe among them. The channel's gap, which the barrier for electrons subtracts, is unchecked, as are the density, the permittivity and the bonds.", "properties": {}}, "caveats": ["The potential feels no long-range field, and it sets where the ions near the interface end up, and so the interface's dipole. Melting eight pairs again in r²SCAN moved their mean barriers by up to 0.7 eV, and the standard errors leave that out.", "A stack has a gap if r²SCAN gives it over 0.3 eV at its one k-point. The others are averaged in, and the mean is unsound if they are the majority.", "By our own rule, a cell is partly crystallised if its cations' strongest Bragg peak is over half a perfect crystal's. Glassy ones have 0.15 to 0.4 of it, and some lie between.", "The hybrid's gaps of these glasses can miss those of real films by about 2 eV either way. Silica's is 9.9 eV against a measured 8.9 (Afanas'ev and Stesmans, 2000)."], "against_photoemission": "This very pair wasn't compared. In the check's AlLaO₃ on Si, the insulator's conduction edge over the channel's valence edge is within 0.1 eV of one group's measured value, and the barrier for holes is 0.36 eV above what follows from that group's gap of the insulator. In the check's LaLuO₃ on Si, the insulator's conduction edge over the channel's valence edge is 0.12 eV below one group's measured value, and the barrier for holes is 0.21 eV above what follows from that group's gap of the insulator. In the check's LaScO₃ on Si, the insulator's conduction edge over the channel's valence edge is 0.18 eV below one group's measured value, and the barrier for holes is within 0.1 eV of what follows from that group's gap of the insulator. Nitrogen moves the valence edge, and this design may miss by another amount.", "this_stack": {"electron_barrier_ev": 1.238, "hole_barrier_ev": 1.727, "r2scan_gap_at_one_k_point_ev": 0.897}, "mean_of_all_stacks": {"electron_barrier_ev": 1.389, "hole_barrier_ev": 1.575, "percent_with_a_gap": 70.0}, "partly_crystallised": false, "strongest_bragg_peak_of_the_cations": 0.299, "mean_atom_of_the_channel_faces": {"bonds_to_insulator_anions": 2.0, "bonds_to_insulator_cations": 0.0, "bonds_along_the_face": 0.0, "share_with_under_four_bonds": 0.0}, "largest_force_left_ev_angstrom": 0.333, "quench_ps": 13.8, "structure_from_learned_potential": {"lattice_angstrom": [[10.88, 0.0, 0.0], [0.0, 10.88, 0.0], [0.0, 0.0, 31.319]], "sites_fractional": [["Si", 0.0375, 0.0097, 0.4342], ["Si", 0.2339, 0.2343, 0.4351], ["Si", 0.0132, 0.5269, 0.4382], ["Si", 0.2408, 0.711, 0.4341], ["Si", 0.5203, 0.0325, 0.438], ["Si", 0.7393, 0.2225, 0.4361], ["Si", 0.5348, 0.5085, 0.436], ["Si", 0.7085, 0.7442, 0.4444], ["Si", 0.1166, 0.3754, 0.3939], ["Si", 0.3812, 0.1329, 0.3916], ["Si", 0.1419, 0.8683, 0.3918], ["Si", 0.382, 0.6077, 0.3916], ["Si", 0.6412, 0.3725, 0.3911], ["Si", 0.8804, 0.1131, 0.3927], ["Si", 0.6155, 0.878, 0.3946], ["Si", 0.8674, 0.6401, 0.3975], ["Si", 0.9969, 0.2482, 0.3488], ["Si", 0.2568, 0.0027, 0.3481], ["Si", 0.9998, 0.7522, 0.3499], ["Si", 0.2475, 0.4938, 0.3482], ["Si", 0.5045, 0.2563, 0.3478], ["Si", 0.7482, 0.9946, 0.3491], ["Si", 0.4974, 0.7486, 0.3492], ["Si", 0.7579, 0.5066, 0.349], ["Si", 0.125, 0.125, 0.304], ["Si", 0.375, 0.375, 0.304], ["Si", 0.125, 0.625, 0.304], ["Si", 0.375, 0.875, 0.304], ["Si", 0.625, 0.125, 0.304], ["Si", 0.875, 0.375, 0.304], ["Si", 0.625, 0.625, 0.304], ["Si", 0.875, 0.875, 0.304], ["Si", 0.0, 0.0, 0.2605], ["Si", 0.25, 0.25, 0.2605], ["Si", 0.0, 0.5, 0.2605], ["Si", 0.25, 0.75, 0.2605], ["Si", 0.5, 0.0, 0.2605], ["Si", 0.75, 0.25, 0.2605], ["Si", 0.5, 0.5, 0.2605], ["Si", 0.75, 0.75, 0.2605], ["Si", 0.125, 0.375, 0.2171], ["Si", 0.375, 0.125, 0.2171], ["Si", 0.125, 0.875, 0.2171], ["Si", 0.375, 0.625, 0.2171], ["Si", 0.625, 0.375, 0.2171], ["Si", 0.875, 0.125, 0.2171], ["Si", 0.625, 0.875, 0.2171], ["Si", 0.875, 0.625, 0.2171], ["Si", 0.0, 0.25, 0.1737], ["Si", 0.25, 0.0, 0.1737], ["Si", 0.0, 0.75, 0.1737], ["Si", 0.25, 0.5, 0.1737], ["Si", 0.5, 0.25, 0.1737], ["Si", 0.75, 0.0, 0.1737], ["Si", 0.5, 0.75, 0.1737], ["Si", 0.75, 0.5, 0.1737], ["Si", 0.125, 0.125, 0.1303], ["Si", 0.375, 0.375, 0.1303], ["Si", 0.125, 0.625, 0.1303], ["Si", 0.375, 0.875, 0.1303], ["Si", 0.625, 0.125, 0.1303], ["Si", 0.875, 0.375, 0.1303], ["Si", 0.625, 0.625, 0.1303], ["Si", 0.875, 0.875, 0.1303], ["Si", 0.9982, 0.0015, 0.087], ["Si", 0.2477, 0.2505, 0.0877], ["Si", 0.9956, 0.504, 0.0864], ["Si", 0.2444, 0.756, 0.0859], ["Si", 0.4994, 0.0013, 0.0873], ["Si", 0.7513, 0.2492, 0.0859], ["Si", 0.4982, 0.5024, 0.0866], ["Si", 0.7536, 0.7492, 0.0876], ["Si", 0.1143, 0.3704, 0.0451], ["Si", 0.3723, 0.124, 0.0445], ["Si", 0.1183, 0.8805, 0.0416], ["Si", 0.3717, 0.6324, 0.0435], ["Si", 0.6255, 0.376, 0.0434], ["Si", 0.8744, 0.1221, 0.0419], ["Si", 0.6317, 0.8798, 0.0465], ["Si", 0.8833, 0.6372, 0.0412], ["Si", 0.0201, 0.2235, 0.9985], ["Si", 0.2325, 0.0203, 0.9999], ["Si", 0.9795, 0.7875, 0.9918], ["Si", 0.2564, 0.481, 0.0066], ["Si", 0.4714, 0.2724, 0.0032], ["Si", 0.7637, 0.9821, 0.9985], ["Si", 0.5283, 0.7396, 0.0045], ["Si", 0.7334, 0.5275, 0.0041], ["O", 0.3552, 0.1067, 0.88], ["O", 0.4681, 0.3782, 0.7441], ["O", 0.1563, 0.8925, 0.5837], ["La", 0.322, 0.793, 0.6199], ["Hf", 0.7198, 0.1692, 0.8327], ["La", 0.6465, 0.6646, 0.9052], ["N", 0.4415, 0.3875, 0.5753], ["O", 0.3075, 0.9812, 0.6598], ["La", 0.9877, 0.714, 0.8039], ["O", 0.9666, 0.4852, 0.4862], ["O", 0.1155, 0.3776, 0.8903], ["O", 0.4244, 0.7862, 0.5541], ["La", 0.6391, 0.7927, 0.5632], ["Hf", 0.8184, 0.6149, 0.6833], ["N", 0.5931, 0.0679, 0.8053], ["O", 0.9947, 0.0541, 0.64], ["O", 0.5082, 0.4253, 0.48], ["La", 0.1648, 0.1149, 0.6082], ["O", 0.2424, 0.0296, 0.8044], ["O", 0.2964, 0.9562, 0.9589], ["O", 0.9596, 0.268, 0.9531], ["O", 0.3156, 0.3929, 0.8358], ["O", 0.395, 0.1369, 0.7405], ["N", 0.0524, 0.7366, 0.9476], ["La", 0.4067, 0.5791, 0.5289], ["O", 0.2863, 0.4804, 0.6749], ["O", 0.8983, 0.4417, 0.6673], ["Hf", 0.1326, 0.4232, 0.823], ["Hf", 0.662, 0.8655, 0.6748], ["La", 0.6489, 0.861, 0.789], ["O", 0.649, 0.8587, 0.8805], ["O", 0.3021, 0.7409, 0.48], ["O", 0.335, 0.8328, 0.8787], ["La", 0.2754, 0.7323, 0.9425], ["N", 0.6202, 0.6224, 0.4593], ["O", 0.699, 0.7299, 0.7202], ["La", 0.3468, 0.9208, 0.7302], ["La", 0.8164, 0.0299, 0.5063], ["La", 0.4936, 0.5765, 0.7185], ["N", 0.8637, 0.8832, 0.9756], ["O", 0.3657, 0.3801, 0.9941], ["O", 0.7975, 0.9445, 0.5738], ["La", 0.9045, 0.8935, 0.8962], ["La", 0.9413, 0.3638, 0.7389], ["Hf", 0.2201, 0.9745, 0.8642], ["N", 0.7564, 0.3042, 0.788], ["O", 0.5669, 0.9508, 0.7219], ["O", 0.4624, 0.734, 0.7785], ["O", 0.132, 0.1242, 0.45], ["O", 0.6282, 0.1734, 0.5696], ["N", 0.1294, 0.3418, 0.5852], ["O", 0.2602, 0.5879, 0.5893], ["O", 0.6323, 0.2298, 0.6583], ["La", 0.9837, 0.539, 0.9232], ["La", 0.1448, 0.6333, 0.7076], ["O", 0.6548, 0.5205, 0.6754], ["O", 0.7781, 0.9938, 0.6668], ["La", 0.7485, 0.4763, 0.5026], ["O", 0.4383, 0.0017, 0.4806], ["O", 0.3129, 0.243, 0.6451], ["O", 0.6215, 0.5826, 0.5569], ["O", 0.1277, 0.6196, 0.4479], ["La", 0.3763, 0.632, 0.8339], ["La", 0.3365, 0.3748, 0.9116], ["O", 0.3476, 0.0857, 0.5622], ["La", 0.2686, 0.9227, 0.5164], ["La", 0.0397, 0.0208, 0.7718], ["La", 0.4077, 0.1885, 0.8144], ["La", 0.0478, 0.2877, 0.5133], ["O", 0.1607, 0.6015, 0.8395], ["O", 0.8401, 0.1167, 0.8808], ["O", 0.5397, 0.8795, 0.6275], ["O", 0.8625, 0.6712, 0.8812], ["La", 0.6336, 0.4133, 0.609], ["La", 0.5989, 0.1998, 0.7294], ["O", 0.8629, 0.9055, 0.7979], ["O", 0.0881, 0.07, 0.8969], ["O", 0.1205, 0.8229, 0.7506], ["O", 0.0656, 0.1959, 0.7309], ["La", 0.8136, 0.146, 0.6135], ["O", 0.0732, 0.8697, 0.8483], ["O", 0.9281, 0.6022, 0.7356], ["O", 0.0027, 0.671, 0.6534], ["O", 0.4957, 0.7938, 0.9573], ["O", 0.3414, 0.727, 0.6939], ["O", 0.0449, 0.2467, 0.823], ["O", 0.503, 0.2389, 0.9537], ["O", 0.6376, 0.5616, 0.8399], ["La", 0.9957, 0.497, 0.6021], ["O", 0.8273, 0.4123, 0.57], ["O", 0.4156, 0.5726, 0.9044], ["O", 0.2067, 0.5172, 0.959], ["O", 0.0012, 0.9532, 0.4802], ["O", 0.7669, 0.7388, 0.6361], ["Hf", 0.0011, 0.2239, 0.8845], ["O", 0.1456, 0.447, 0.7581], ["La", 0.9545, 0.8643, 0.6178], ["La", 0.2701, 0.2955, 0.7151], ["Hf", 0.2904, 0.4118, 0.6113], ["O", 0.744, 0.8153, 0.4894], ["O", 0.1362, 0.1322, 0.9872], ["La", 0.4765, 0.1042, 0.6227], ["O", 0.6092, 0.2572, 0.8714], ["O", 0.6244, 0.6278, 0.9908], ["O", 0.6842, 0.0549, 0.9616], ["O", 0.9454, 0.4922, 0.8128], ["O", 0.817, 0.2709, 0.4789], ["O", 0.8475, 0.3649, 0.8823], ["O", 0.7778, 0.4833, 0.9566], ["Hf", 0.7779, 0.4453, 0.8307], ["La", 0.5046, 0.9888, 0.9172], ["N", 0.6316, 0.1276, 0.4589], ["La", 0.4692, 0.2225, 0.5169], ["La", 0.724, 0.264, 0.9369], ["O", 0.9588, 0.1416, 0.5514], ["O", 0.2662, 0.2833, 0.4832]]}, "structure_after_r2scan": {"lattice_angstrom": [[10.88, 0.0, 0.0], [0.0, 10.88, 0.0], [0.0, 0.0, 31.319]], "sites_fractional": [["Si", 0.0333, 0.0085, 0.4321], ["Si", 0.2306, 0.2327, 0.4328], ["Si", 0.0114, 0.5258, 0.4356], ["Si", 0.2402, 0.7097, 0.4324], ["Si", 0.5163, 0.0317, 0.4348], ["Si", 0.7359, 0.2243, 0.4333], ["Si", 0.5346, 0.5045, 0.4337], ["Si", 0.7089, 0.7416, 0.4423], ["Si", 0.1147, 0.3747, 0.3924], ["Si", 0.3783, 0.1332, 0.3897], ["Si", 0.141, 0.8682, 0.3908], ["Si", 0.3813, 0.606, 0.3907], ["Si", 0.639, 0.372, 0.3887], ["Si", 0.8778, 0.1131, 0.3912], ["Si", 0.6134, 0.8757, 0.3937], ["Si", 0.8669, 0.6414, 0.3964], ["Si", 0.9961, 0.2469, 0.3478], ["Si", 0.2554, 0.0019, 0.3471], ["Si", 0.0001, 0.7514, 0.349], ["Si", 0.2464, 0.4933, 0.3475], ["Si", 0.5034, 0.2549, 0.3464], ["Si", 0.746, 0.9932, 0.3483], ["Si", 0.4966, 0.7469, 0.3483], ["Si", 0.7581, 0.5073, 0.3481], ["Si", 0.125, 0.125, 0.304], ["Si", 0.375, 0.375, 0.304], ["Si", 0.125, 0.625, 0.304], ["Si", 0.375, 0.875, 0.304], ["Si", 0.625, 0.125, 0.304], ["Si", 0.875, 0.375, 0.304], ["Si", 0.625, 0.625, 0.304], ["Si", 0.875, 0.875, 0.304], ["Si", 0.0, 0.0, 0.2605], ["Si", 0.25, 0.25, 0.2605], ["Si", 0.0, 0.5, 0.2605], ["Si", 0.25, 0.75, 0.2605], ["Si", 0.5, 0.0, 0.2605], ["Si", 0.75, 0.25, 0.2605], ["Si", 0.5, 0.5, 0.2605], ["Si", 0.75, 0.75, 0.2605], ["Si", 0.125, 0.375, 0.2171], ["Si", 0.375, 0.125, 0.2171], ["Si", 0.125, 0.875, 0.2171], ["Si", 0.375, 0.625, 0.2171], ["Si", 0.625, 0.375, 0.2171], ["Si", 0.875, 0.125, 0.2171], ["Si", 0.625, 0.875, 0.2171], ["Si", 0.875, 0.625, 0.2171], ["Si", 0.0, 0.25, 0.1737], ["Si", 0.25, 0.0, 0.1737], ["Si", 0.0, 0.75, 0.1737], ["Si", 0.25, 0.5, 0.1737], ["Si", 0.5, 0.25, 0.1737], ["Si", 0.75, 0.0, 0.1737], ["Si", 0.5, 0.75, 0.1737], ["Si", 0.75, 0.5, 0.1737], ["Si", 0.125, 0.125, 0.1303], ["Si", 0.375, 0.375, 0.1303], ["Si", 0.125, 0.625, 0.1303], ["Si", 0.375, 0.875, 0.1303], ["Si", 0.625, 0.125, 0.1303], ["Si", 0.875, 0.375, 0.1303], ["Si", 0.625, 0.625, 0.1303], ["Si", 0.875, 0.875, 0.1303], ["Si", 0.9989, 0.9998, 0.0868], ["Si", 0.25, 0.2494, 0.0874], ["Si", 0.9973, 0.5024, 0.086], ["Si", 0.2474, 0.7532, 0.0857], ["Si", 0.5009, 0.9999, 0.0869], ["Si", 0.7519, 0.2487, 0.0856], ["Si", 0.5008, 0.4994, 0.0862], ["Si", 0.7546, 0.7479, 0.087], ["Si", 0.1167, 0.3692, 0.0445], ["Si", 0.3772, 0.1251, 0.0437], ["Si", 0.1209, 0.8775, 0.0416], ["Si", 0.3753, 0.6289, 0.0428], ["Si", 0.628, 0.3744, 0.0415], ["Si", 0.8723, 0.119, 0.0417], ["Si", 0.6317, 0.8778, 0.0454], ["Si", 0.8843, 0.6338, 0.0401], ["Si", 0.0214, 0.2192, 0.9994], ["Si", 0.2356, 0.0209, 0.0007], ["Si", 0.9803, 0.7848, 0.9917], ["Si", 0.2599, 0.478, 0.0051], ["Si", 0.4759, 0.2711, 0.0002], ["Si", 0.7628, 0.979, 0.9968], ["Si", 0.5322, 0.7354, 0.0028], ["Si", 0.7359, 0.5247, 0.0015], ["O", 0.355, 0.1026, 0.8776], ["O", 0.4737, 0.3778, 0.7379], ["O", 0.161, 0.8847, 0.5816], ["La", 0.3232, 0.7812, 0.6206], ["Hf", 0.7426, 0.1269, 0.8242], ["La", 0.6459, 0.6501, 0.9005], ["N", 0.4464, 0.3804, 0.5738], ["O", 0.2981, 0.9717, 0.6583], ["La", 0.9708, 0.6895, 0.8082], ["O", 0.9639, 0.4825, 0.4832], ["O", 0.1244, 0.3651, 0.8914], ["O", 0.4201, 0.7866, 0.5536], ["La", 0.6328, 0.7991, 0.5631], ["Hf", 0.8223, 0.6247, 0.6848], ["N", 0.5818, 0.0562, 0.8088], ["O", 0.9778, 0.0314, 0.6346], ["O", 0.5075, 0.4227, 0.478], ["La", 0.1623, 0.1028, 0.6113], ["O", 0.2465, 0.0258, 0.8016], ["O", 0.301, 0.9589, 0.9593], ["O", 0.9611, 0.2609, 0.9536], ["O", 0.3129, 0.3933, 0.8339], ["O", 0.3997, 0.1341, 0.7374], ["N", 0.0531, 0.7401, 0.9459], ["La", 0.4077, 0.5763, 0.5275], ["O", 0.2303, 0.4686, 0.6678], ["O", 0.8791, 0.4425, 0.669], ["Hf", 0.1269, 0.4079, 0.8235], ["Hf", 0.6589, 0.8686, 0.6769], ["La", 0.6358, 0.8513, 0.7934], ["O", 0.624, 0.8393, 0.8743], ["O", 0.3024, 0.7365, 0.4784], ["O", 0.3182, 0.828, 0.8792], ["La", 0.2705, 0.7386, 0.9472], ["N", 0.6243, 0.6164, 0.4551], ["O", 0.7143, 0.7403, 0.7247], ["La", 0.337, 0.9187, 0.73], ["La", 0.8054, 0.0274, 0.5027], ["La", 0.5064, 0.5816, 0.7263], ["N", 0.8646, 0.8797, 0.9754], ["O", 0.3667, 0.376, 0.9909], ["O", 0.7986, 0.9354, 0.5708], ["La", 0.9169, 0.8947, 0.8984], ["La", 0.9426, 0.359, 0.738], ["Hf", 0.2172, 0.9744, 0.8617], ["N", 0.7696, 0.2666, 0.7796], ["O", 0.5538, 0.9344, 0.7248], ["O", 0.4528, 0.7273, 0.7827], ["O", 0.1281, 0.1231, 0.4471], ["O", 0.6228, 0.1322, 0.5633], ["N", 0.1284, 0.3292, 0.5823], ["O", 0.2647, 0.5793, 0.5858], ["O", 0.6223, 0.2434, 0.6515], ["La", 0.99, 0.538, 0.9208], ["La", 0.1424, 0.6326, 0.7096], ["O", 0.648, 0.5497, 0.674], ["O", 0.7359, 0.0254, 0.6704], ["La", 0.7471, 0.4751, 0.5027], ["O", 0.4354, 0.0014, 0.4777], ["O", 0.3146, 0.2383, 0.644], ["O", 0.6217, 0.589, 0.5554], ["O", 0.1253, 0.6194, 0.4448], ["La", 0.3471, 0.6404, 0.8368], ["La", 0.3397, 0.3725, 0.9098], ["O", 0.3385, 0.0856, 0.5611], ["La", 0.2706, 0.9194, 0.5153], ["La", 0.038, 0.0196, 0.7722], ["La", 0.4136, 0.1849, 0.8116], ["La", 0.0443, 0.2839, 0.5119], ["O", 0.132, 0.5882, 0.8449], ["O", 0.8425, 0.1148, 0.8827], ["O", 0.5355, 0.8734, 0.6295], ["O", 0.8713, 0.6833, 0.8774], ["La", 0.6335, 0.4289, 0.6119], ["La", 0.6075, 0.1811, 0.7221], ["O", 0.8346, 0.9682, 0.8023], ["O", 0.0879, 0.0568, 0.898], ["O", 0.1211, 0.8267, 0.7473], ["O", 0.0738, 0.1941, 0.7283], ["La", 0.8047, 0.1397, 0.608], ["O", 0.0661, 0.8736, 0.8405], ["O", 0.9314, 0.6024, 0.737], ["O", 0.9991, 0.6661, 0.6532], ["O", 0.4956, 0.7895, 0.9558], ["O", 0.3477, 0.7114, 0.695], ["O", 0.0533, 0.2302, 0.8247], ["O", 0.5082, 0.2408, 0.9498], ["O", 0.6662, 0.552, 0.833], ["La", 0.9963, 0.4796, 0.6075], ["O", 0.8249, 0.4087, 0.5708], ["O", 0.4265, 0.5666, 0.8993], ["O", 0.2109, 0.5194, 0.9575], ["O", 0.9937, 0.9517, 0.4776], ["O", 0.7713, 0.7539, 0.639], ["Hf", 0.005, 0.2169, 0.8872], ["O", 0.1526, 0.4474, 0.7602], ["La", 0.9603, 0.8465, 0.6077], ["La", 0.2734, 0.2982, 0.7142], ["Hf", 0.2866, 0.4009, 0.6079], ["O", 0.7388, 0.8127, 0.4877], ["O", 0.1371, 0.1291, 0.9865], ["La", 0.4754, 0.1015, 0.6195], ["O", 0.6533, 0.2734, 0.8609], ["O", 0.629, 0.6264, 0.9872], ["O", 0.685, 0.0469, 0.9582], ["O", 0.9379, 0.4635, 0.8092], ["O", 0.809, 0.2733, 0.4766], ["O", 0.8699, 0.3662, 0.8829], ["O", 0.7802, 0.4819, 0.9534], ["Hf", 0.7675, 0.4028, 0.8301], ["La", 0.5027, 0.9806, 0.9161], ["N", 0.6275, 0.1281, 0.4542], ["La", 0.4665, 0.2189, 0.5146], ["La", 0.7314, 0.2587, 0.9324], ["O", 0.9452, 0.1398, 0.5471], ["O", 0.2654, 0.2805, 0.4806]]}, "definitions": "The barrier for holes is the channel's valence edge less the insulator's, and that for electrons is the insulator's conduction edge less the channel's. By our own rule, the glass's valence edge passes over one filled level for every 20 anions, which in oxides usually puts it 0.2 to 0.7 eV under the highest, and with nitrogen can put it further. Its conduction edge passes over up to as many empty levels that are spread over fewer than ten atoms.", "run_times": ["r²SCAN and HSE06 on the channel's crystal in our DFT code (8 atoms): 26 s on 16 vCPUs (Intel Xeon).", "melt, quench and vibrations of the glass with PET-MAD, 6 runs (91 atoms): 1,690 to 2,629 s each on 4 vCPUs (AMD EPYC).", "r²SCAN relaxation of the glass in our DFT code, 6 runs (91 atoms): 607 to 926 s each on 16 vCPUs (AMD EPYC, Intel Xeon).", "levels of the glass in our DFT code, once with HSE06 and twice with dielectric-dependent PBE0, 6 runs (91 atoms): 350 to 591 s each on 16 vCPUs (AMD EPYC, Intel Xeon).", "melt and quench of the insulator on the channel with PET-MAD, 10 runs (204 atoms): 463 to 1,085 s each on 16 vCPUs (AMD EPYC, Intel Xeon).", "r²SCAN relaxation of the stack in our DFT code, 10 runs (204 atoms): 148 to 405 s each on 16 vCPUs (AMD EPYC, Intel Xeon)."]}